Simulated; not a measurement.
{"fragment": "Ni(CH2CHCH2)2", "formula": "NiC6H10", "covered_by": "Si*, 3 in the cell, or 2.6 a nm²", "face": "NiSi(111)", "about": "Part of a network of reactions for the thermal atomic layer deposition of NiSi on itself. The slab was cut from the crystal at rev-vdW-DF2's lattice (a = 5.156, b = 3.364, c = 5.600 Å), and is 8.2 Å thick, with its lowest 57% of atoms held and Ni and Si outermost. In rev-vdW-DF2 it had the lowest surface energy, by only 1 to 3%, of 39 endings of 9 low-index faces that aren't polar, each in its smallest cell, at chemical potentials midway between those of the film's equilibria with its two neighbouring solids. In rev-vdW-DF2's tests of this slab with Cl, CO and an adatom, a finer k-mesh than the energies' moved an energy of adsorption by up to 0.01 eV (0.8%), a wider cell (where the site was the same) by 0.009 eV (0.7%), and more held layers by 0.03 eV (2.3%), where the percentages are of those energies' mean size.", "method": "Plane-wave PAW DFT in our DFT code. rev-vdW-DF2 made the structures and vibrations, from starts that learned potentials proposed, and r²SCAN+rVV10, optB88-vdW and RPBE are single points on those structures. optB88-vdW is close kin to rev-vdW-DF2, so their agreement shows little. RPBE has no dispersion, so it binds large fragments too weakly, to the slab and to each other. A star marks what is adsorbed. Energies are electronic, with no zero-point energy unless they say so. PET-MAD ran with D3 dispersion. The slab is Ni42Si48, with its lowest 51 atoms held, in a cell of 1.16 nm² by 25 Å, with a dipole correction. Its k-mesh is 2×2 shifted for structures and 3×3 shifted for energies, which are extrapolated from a Gaussian smearing of 0.2 eV. Each energy had a search for lower electronic states. rev-vdW-DF2's also tested for a magnet, and the other methods have spin only where it found one. In a bond or a structure the slab's atoms are marked (s) and the layer's (l), and z is from the slab's highest atom under the layer alone. Atoms count as bonded within 1.22 times the sum of their covalent radii plus 0.1 Å, and hollows of different stacking aren't told apart. Wavenumbers are with the slab held still, so by the reduced mass the stretch of a bond to one of its atoms is too low, by up to about half where that atom is much the lighter. The layer is held still too, so the stretch of a heavy atom's bond to one of its light atoms can be several times too low. The layer serves as the surface. Its atoms stay near their places in the lowest arrangement found in which all touch the slab, and none of the slab's moves by over about 1.8 Å. Each energy is taken against that layer alone. Whatever the equation names is added to the whole layer. Whether such a layer would form, or last at a process's temperature, isn't tested here.", "the_layer_alone_in_rev-vdW-DF2": {"copies_by_their_bonds": {"Si to 2 Ni and 3 Si": 3}}, "known_errors": ["Against 9 binding energies of H, O and small molecules on Ru, Rh and Ir, derived from measurements, the mean absolute error was 0.33 eV (29% of the mean size) in rev-vdW-DF2, 0.49 (43%) in r²SCAN+rVV10, 0.33 (29%) in optB88-vdW and 0.29 (25%) in RPBE. In rev-vdW-DF2, all of them were too strong. RPBE's error is mostly that of NH₃ and two alkanes, which it binds too weakly or not at all. In rev-vdW-DF2, 7 differences between them of over 0.2 eV (0.61 on average) were 25% off, and 100% had the right sign. So rev-vdW-DF2 missed our pass mark (0.2 eV and 25%, with differences under 50% off and 85% right in sign). Trends between faces are barely tested. No measured case had a halogen, a precursor or a large ligand, or was on Mo or a compound.", "In all 26 whole reactions that were checked against tabulated enthalpies (of metal halides, carbonyls and RuO₄), all four methods put the way from the gaseous precursor to the film too far uphill, by a mean 1.6 to 1.9 eV a molecule (47% to 57% of the mean size). Their spread doesn't show this error, and how it's shared among the steps is unknown.", "That check is of clean faces. Among spectators only two values were checked, water's binding among O on Ru and CO's barrier to burning among O on Rh (with 0.44 of a layer, against the measured 0.5), and the mean absolute error was 0.18 eV (20% of the mean size) in rev-vdW-DF2, 0.33 (37%) in r²SCAN+rVV10, 0.18 (21%) in optB88-vdW and 0.27 (30%) in RPBE. These are too few for a pass.", "A lower arrangement may exist. A fragment that is no step's reactant has seldom had such a start.", "Of 161 random states and tops on covered faces, a search twice as long from another seed found one lower by over 0.1 eV for 29 (18%), by 1.12 eV at most, and only a higher one for 25. It found one for 1 of the 2 that had none.", "In 14 random cases with no spin in the narrower cells, VASP's r²SCAN+rVV10 gave the saddles' heights over their two ends within 0.008 eV of this program's on average (1.0% of their mean size), and 0.04 eV at worst."], "search": "The learned potential PET-MAD relaxed 112 starts, and then 96 changes to the lowest. The starts brought the free molecule down onto the layer, and as that could bond its centre to the surface, 72 more were docked. Another learned potential relaxed the lowest again, with more starts. DFT relaxed 5 of the proposed structures.", "reaction": "Ni(CH2CHCH2)2(g) → Ni(CH2CHCH2)2*", "its_energy_eV": {"covered": {"rev-vdW-DF2": -1.78, "r²SCAN+rVV10": -1.97, "optB88-vdW": -1.82, "RPBE": -0.43, "range": "1.54 eV, 103% of their mean size (0.19 eV without RPBE)", "signs": "agree"}, "clean": {"rev-vdW-DF2": -3.2, "r²SCAN+rVV10": -3.56, "optB88-vdW": -3.25, "RPBE": -1.78}}, "rise_from_the_clean_face_eV": {"rev-vdW-DF2": 1.42, "r²SCAN+rVV10": 1.59, "optB88-vdW": 1.43, "RPBE": 1.35, "range": "0.24 eV, 17% of their mean size (0.17 eV without RPBE)", "signs": "agree"}, "in_rev-vdW-DF2": {"bonded": "Ni to 2 Si; C to 1 Si", "bonded_on_the_clean_face": "Ni to 2 Ni and 1 Si; C to 1 Si (×2)", "bonds_to_the_slab_Å": {"Ni1–Si(l)": [2.21], "Ni1–Si(s)": [2.25], "C15–Si(s)": [1.97]}, "own_bonds_Å": {"Ni1–C2": 2.15, "Ni1–C5": 1.99, "C2–C5": 1.41, "Ni1–C7": 2.11, "C5–C7": 1.43, "Ni1–C10": 2.1, "Ni1–C13": 2.2, "C10–C13": 1.39, "C13–C15": 1.5}, "bader_charge_e": -0.76, "bader_charges_e": {"Ni1": 0.1, "C2": -0.12, "C5": -0.08, "C7": -0.17, "C10": -0.12, "C13": -0.08, "C15": -0.57}, "work_function_eV": {"the_layer_alone": 4.85, "with_it": 4.18}, "structure_Å": "Ni1 0.00 0.00 2.11; C2 1.40 1.27 3.13; H3 2.18 0.82 3.74; H4 1.73 1.94 2.34; C5 0.07 1.33 3.60; H6 -0.20 0.87 4.56; C7 -0.96 1.78 2.72; H8 -2.00 1.75 3.05; H9 -0.73 2.61 2.04; C10 0.52 -1.72 3.18; H11 0.71 -1.31 4.17; H12 1.35 -2.29 2.74; C13 -0.78 -1.95 2.75; H14 -1.60 -1.55 3.35; C15 -1.17 -3.06 1.82; H16 -2.26 -3.18 1.82; H17 -0.74 -4.00 2.19; Si(s) 0.98 -0.31 0.10; Si(l) -1.34 0.49 0.42; Si(s) -0.60 -3.13 -0.07"}, "run_times": ["a search for a fragment's layers with the learned potential PET-MAD (111 atoms): 1,681 s on 16 vCPUs (AMD EPYC).", "anneals by molecular dynamics, and relaxations with a learned potential, and not DFT (93 atoms): 109 s on one shared H100.", "relaxations with a learned potential, and not DFT, 2 runs (93 to 110 atoms): 1 to 12 s each on one shared H100.", "rev-vdW-DF2 relaxation of a slab in our DFT code, 8 runs (93 to 110 atoms): 56 to 382 s each on 16 vCPUs (AMD EPYC, Intel Xeon).", "rev-vdW-DF2 single point on a slab in our DFT code, with a search for lower electronic states, 4 runs (93 to 110 atoms): 19 to 354 s each on 16 vCPUs (AMD EPYC).", "a search for a fragment's poses with the learned potential PET-MAD (110 atoms): 1,619 s on 16 vCPUs (AMD EPYC).", "r²SCAN+rVV10 single point on a slab in our DFT code, with a search for lower electronic states, 2 runs (93 to 110 atoms): 116 to 196 s each on 16 vCPUs (AMD EPYC).", "optB88-vdW single point on a slab in our DFT code, with a search for lower electronic states, 2 runs (93 to 110 atoms): 39 to 74 s each on 16 vCPUs (AMD EPYC, Intel Xeon).", "RPBE single point on a slab in our DFT code, with a search for lower electronic states, 2 runs (93 to 110 atoms): 47 to 53 s each on 16 vCPUs (AMD EPYC).", "rev-vdW-DF2 force constants of an adsorbate by finite differences in our DFT code, 3 runs (110 atoms): 480 to 911 s each on 16 vCPUs (AMD EPYC, Intel Xeon)."]}